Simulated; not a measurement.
{"formula": "CaPtP", "space_group": "Pmc2_1", "property": "surface energy and work function", "of": {"face": "(0 0 1)", "terminations": ["half a plane of Ca, with Ca at 0.42 Å and P at 1.20 Å beneath it as cut", "half a plane of Ca, with Pt at 0.43 Å beneath it as cut"]}, "method": {"name": "r²SCAN on a slab", "program": "dft", "known_error": "In our r²SCAN tests, work functions were 0.2 eV too low on average and up to 0.7 (37 faces of 16 crystals), and five elements' mean surface energies within 21% of measurement; compounds' are untested."}, "notes": ["The surface stress is rough: in our test on one face of a metal, it went from 0.8 to 1.9 N/m with the mesh and the thickness.", "The cut leaves half of one plane on each side, and a face that ends in a whole plane can have very different values.", "The cut breaks 11.0 Ca–P (2.98 to 3.01 Å), 5.5 Pt–P (2.28 to 2.43 Å) and 2.8 Pt–Pt (2.88 Å) bonds per nm², for the two new faces together.", "The slab's two sides differ, so its energy and stress are their means, and any pair of numbers is in the order of the terminations.", "The slab is bare and stoichiometric. A learned potential (PET-OMat) chose its cut and starting positions, from which r²SCAN relaxed it, with its middle held. A reconstruction may have been missed, and no other thickness was tried.", "The values leave out spin–orbit coupling."], "caution": "The crystal's structure or ground state is in some doubt; see the notes after the results.", "values": {"mean_surface_energy_J_per_m2": 1.4, "work_function_eV": [2.41, 3.58], "mean_tensile_surface_stress_averaged_over_directions_N_per_m": 0.7, "outer_atoms_move_out_from_slab_middle_A": [{"Ca": -0.35}, {"Ca": -0.14}]}, "structure": {"cell": {"a": 4.354, "b": 8.324, "c": 6.532}, "sites": [["Ca", "2a", 0, 0.087, 0], ["Ca", "2a", 0, 0.373, 0.4349], ["Pt", "2b", 0.5, 0.1576, 0.6855], ["Pt", "2b", 0.5, 0.332, 0.0663], ["P", "2b", 0.5, 0.1165, 0.3168], ["P", "2b", 0.5, 0.4283, 0.7393]], "relaxed_in": "r²SCAN", "starting_structure": "a calculated one from the Materials Project", "slab": {"atoms": 48, "thickness_A": 13.1, "surface_cell": {"a": 8.32, "b": 8.71, "gamma": 90.0}}}, "ground_state": {"method": "r²SCAN", "program": "dft", "energy_above_hull_meV_per_atom": 0, "magnetic_order": "none"}, "notes_on_the_results": {"notes": ["Another cut of this face gives 1.41 J/m², as the mean of its two sides.", "The remaining notes are on the crystal's structure and ground state.", "The ground state's bands, in r²SCAN, touch or overlap only slightly, and that functional can close a real gap."]}, "run_times": {"this_property": ["The learned potential PET-OMat, first guess at the structure, which DFT may not use (12 atoms): 10 s on 4 vCPUs (AMD EPYC).", "The learned potential PET-OMat, screening and relaxations of candidate slabs, 3 runs (at most 112 atoms): from 50 s (1 face) to 7.1 min (13 faces) on 16 vCPUs, summing to 9.1 min.", "r²SCAN relaxation in a fixed cell, 4 runs (cell with vacuum): from 34 s (24 atoms, 54 k-points, 4 steps) to 1.8 min (48 atoms, 20 k-points, 7 steps) on 16 vCPUs (AMD EPYC), summing to 4.5 min.", "r²SCAN single point, 8 runs: from 22 s (12 atoms, 910 k-points) to 87 s (48 atoms, 49 k-points, cell with vacuum) on 16 vCPUs (AMD EPYC), summing to 6.8 min.", "Together these used 5.4 vCPU-hours.", "These runs were for 4 cuts of its faces together."]}}